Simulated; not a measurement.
{"material": "amorphous SiO₂/largely crystalline HfO₂ with an oxide layer of 50% Bi and 50% Zr", "family": "dipole layers between amorphous silica and largely crystalline hafnia", "design": {"dopant": "Bi", "codopant": "Zr", "share": 50}, "added_cations_1e14_per_cm2": {"Bi": 3.63, "Zr": 3.63}, "method": "Learned potentials made this structure. NEP89 quenched the two films, and PET-MAD relaxed them, and then, with every mass set to 25 u, melted the middle of the stack at 5000 K, held it at 3200 K for 4.5 ps, cooled it to 1400 K in 9 ps and then to 100 K, and relaxed it. r²SCAN at 500 eV (PAW, Γ point, dipole correction) then relaxed it for up to 12 steps, towards 0.12 eV/Å. Atoms tagged 0 stayed where the potentials put them, and those tagged 2 moved as one body. The undoped stacks' and crystalline oxides' values were calculated beforehand in the DFT code, with the same PAW files. A threshold shift is the vacuum step of a blank, which is the same stack with a layer of HfO₂, less this stack's.", "check_against_measurements": "This method missed its check: for six elements, differences between mean shifts were 0.32 V off, where 0.25 was allowed and predicting no change gives 0.44. That supports a large change's direction, and not its size. The other quantities are unchecked. No measured shift was compared for Bi. No measured shift was compared for Zr.", "limits": "There is no silicon channel, gate metal or fixed charge, and the layer was put at the interface by hand. The potentials have no explicit long-range electrostatics. PET-MAD's energies favour large dipoles more than r²SCAN's do, so it probably exaggerates differences between layers. The slab's free faces can set its gap. The melt's height is fixed by an assumed volume for each oxide, which the added thickness mostly repeats.", "note": "This is one small glass. Its step scatters from glass to glass by 0.6 to 1.2 V, depending on the layer, so only the mean of many is a prediction. A state's shares are as the DFT code divides it among the atoms, and another division would give other shares.", "zero_of_the_shifts": "The blank only adds HfO₂ to HfO₂, which should shift nothing, yet its vacuum step lies 0.26 ± 0.05 V from that of the stack with no layer, for an unknown cause. So the zero of these shifts is unsure by about that much, and those from the blank were mostly more negative than the measured ones.", "threshold_shift_of_all_cells_V": {"mean": -0.333, "standard_error": 0.068, "cells": 127, "mean_from_the_stack_with_no_layer": -0.069}, "r2SCAN": {"vacuum_step_hafnia_less_silica_eV": -1.683, "slab_gap_eV": 3.555, "highest_filled_state_shares": {"O": 0.78, "Si": 0.0, "Hf": 0.03, "Zr": 0.01, "Bi": 0.18}, "lowest_empty_state_shares": {"O": 0.42, "Si": 0.0, "Hf": 0.49, "Zr": 0.08, "Bi": 0.0}, "threshold_shift_V": 0.392, "largest_force_left_eV_per_angstrom": 0.095, "dopants": {"Bi": {"effective_coordination_number": 3.82, "oxygen_bond_angstrom": 2.217, "share_of_its_oxygens_on_Si": 0.23, "share_of_its_oxygens_on_Hf": 0.69}, "Zr": {"effective_coordination_number": 4.91, "oxygen_bond_angstrom": 2.056, "share_of_its_oxygens_on_Si": 0.26, "share_of_its_oxygens_on_Hf": 0.68}}, "Si_O_Si_bridges": 43, "oxygens_on_one_Si": 10, "O_O_bonds": 0}, "structure_from_the_learned_potentials": {"cell_angstrom": [10.5, 10.5, 30.0], "elements": "O Si O Si O O O Si Si Si Si O O O O O O O Si O O O O O O O O Si Si O O O Si Si Si Si O O O O O Si O Si Si O O Si O O O Si Si Si O O Si O O O O O O O O O O Si Si O O Si O O O Hf Hf O O O O Hf Hf O O Hf O O O Hf Hf O Hf O O O O O O Hf Hf Hf O Hf Hf O O O O O O O O O Hf Hf Hf O O O O Hf Hf O O O Hf O O Hf O Hf Hf O Hf O O O O Hf O O O O Zr Zr Bi O Bi Bi O O O Zr O O O O Bi O O Zr O O O O", "tags": "0001110010001000011100110010001011000011000011100001111111001111101111101221112211222212211111211122221112111111111222212222221111212121221222221111111111111111111111", "positions_angstrom": [[5.39, 8.342, 6.096], [2.246, 3.444, 6.18], [2.34, 6.485, 8.164], [3.645, 8.754, 11.237], [9.114, 5.217, 10.94], [8.245, 6.144, 13.645], [1.194, 2.421, 5.462], [0.856, 8.887, 6.678], [7.781, 4.453, 10.424], [4.861, 2.137, 6.794], [2.404, 6.354, 6.535], [0.125, 1.775, 7.787], [9.532, 9.823, 10.825], [1.341, 10.381, 6.241], [5.27, 7.155, 8.411], [6.27, 3.005, 6.806], [5.158, 4.375, 8.654], [3.313, 3.838, 10.293], [2.55, 0.65, 12.481], [7.081, 3.906, 16.65], [3.773, 2.955, 5.887], [7.704, 4.504, 8.69], [5.84, 6.925, 13.355], [6.259, 4.417, 14.092], [3.962, 6.274, 6.166], [1.108, 8.76, 8.276], [2.537, 8.047, 10.317], [6.443, 4.4, 7.659], [5.823, 9.786, 6.709], [7.312, 9.922, 6.12], [7.206, 0.417, 10.389], [1.628, 7.661, 5.94], [7.249, 3.485, 15.057], [6.749, 1.752, 11.164], [0.986, 2.712, 8.767], [5.941, 8.342, 9.267], [6.418, 5.698, 6.667], [5.719, 9.681, 8.338], [3.334, 10.352, 11.3], [0.986, 0.206, 12.435], [4.353, 1.982, 8.345], [0.433, 1.247, 6.284], [5.031, 0.62, 6.236], [8.786, 10.09, 6.673], [9.855, 10.415, 12.325], [5.114, 8.489, 10.636], [3.591, 8.175, 12.748], [1.553, 7.498, 9.177], [9.752, 8.802, 6.41], [9.444, 0.815, 5.821], [1.853, 4.984, 5.844], [2.137, 3.184, 11.174], [0.135, 5.09, 10.484], [6.824, 5.662, 13.062], [3.288, 0.281, 13.866], [2.666, 2.293, 12.405], [4.28, 7.135, 13.799], [5.463, 2.468, 10.516], [0.121, 3.906, 9.414], [8.699, 10.322, 8.289], [7.529, 8.394, 9.644], [6.712, 5.192, 11.472], [8.908, 1.134, 12.781], [0.485, 6.568, 9.945], [1.534, 2.042, 10.135], [2.088, 3.343, 7.778], [1.15, 4.426, 11.609], [8.274, 9.869, 9.789], [4.516, 3.15, 9.46], [7.876, 2.905, 10.899], [6.071, 1.364, 12.573], [5.295, 6.881, 6.809], [3.637, 8.658, 18.829], [7.732, 0.417, 24.534], [7.404, 9.167, 22.721], [7.123, 7.222, 19.162], [9.949, 8.936, 20.485], [6.068, 7.118, 17.351], [10.173, 0.422, 24.483], [4.875, 9.174, 22.524], [5.512, 3.934, 20.923], [3.94, 7.162, 17.3], [1.041, 3.917, 23.009], [2.481, 3.916, 24.536], [4.922, 7.422, 24.483], [8.878, 5.668, 24.109], [5.99, 7.58, 20.847], [7.732, 3.917, 24.538], [2.154, 2.167, 22.722], [10.045, 1.813, 20.096], [8.47, 0.426, 14.714], [3.609, 0.468, 20.05], [7.459, 0.561, 18.463], [7.01, 1.892, 14.997], [2.482, 0.416, 24.535], [1.985, 6.963, 17.063], [10.306, 5.619, 18.523], [0.784, 0.195, 20.866], [7.404, 2.169, 22.722], [3.626, 5.667, 24.11], [3.627, 9.166, 24.109], [6.291, 3.919, 23.011], [8.998, 5.929, 16.387], [10.462, 5.597, 20.477], [2.045, 10.272, 18.852], [2.154, 9.167, 22.721], [5.994, 2.121, 18.631], [6.395, 9.322, 18.917], [0.535, 8.911, 18.79], [9.52, 3.816, 20.169], [10.19, 3.6, 16.654], [6.099, 0.461, 20.891], [8.824, 0.103, 19.969], [10.145, 8.252, 15.792], [4.891, 2.022, 20.348], [1.04, 0.418, 23.01], [8.878, 2.168, 24.111], [10.173, 3.923, 24.48], [10.127, 2.174, 22.525], [0.915, 7.4, 20.939], [7.732, 7.417, 24.535], [1.042, 7.418, 23.007], [8.877, 9.167, 24.11], [2.482, 7.416, 24.534], [10.126, 9.177, 22.524], [10.125, 5.676, 22.524], [4.962, 9.283, 20.293], [2.132, 10.252, 16.913], [8.852, 7.224, 20.4], [3.708, 4.958, 20.637], [2.154, 5.666, 22.721], [8.872, 4.18, 17.989], [6.291, 7.418, 23.01], [1.637, 4.427, 20.788], [6.291, 0.417, 23.009], [8.55, 7.986, 17.959], [7.404, 5.667, 22.723], [10.173, 7.422, 24.48], [8.09, 0.018, 16.744], [3.627, 2.166, 24.111], [4.876, 2.173, 22.527], [4.922, 3.922, 24.482], [4.922, 0.419, 24.482], [4.875, 5.676, 22.526], [5.504, 4.234, 18.128], [0.083, 7.345, 17.472], [9.991, 5.168, 14.633], [4.488, 2.383, 15.235], [1.246, 2.228, 16.454], [1.184, 9.523, 15.006], [0.986, 1.576, 18.76], [8.739, 3.556, 14.461], [4.288, 5.029, 16.688], [5.299, 0.807, 14.246], [3.788, 3.435, 19.268], [0.007, 0.802, 15.339], [1.831, 3.805, 15.015], [4.156, 7.694, 15.328], [7.7, 7.779, 15.925], [3.6, 5.686, 13.637], [4.354, 5.964, 19.121], [3.708, 4.163, 14.921], [6.692, 9.9, 14.559], [9.583, 9.425, 13.598], [8.731, 2.183, 18.518], [7.178, 5.167, 18.906]]}, "structure_after_r2SCAN": {"cell_angstrom": [10.5, 10.5, 30.0], "elements": "O Si O Si O O O Si Si Si Si O O O O O O O Si O O O O O O O O Si Si O O O Si Si Si Si O O O O O Si O Si Si O O Si O O O Si Si Si O O Si O O O O O O O O O O Si Si O O Si O O O Hf Hf O O O O Hf Hf O O Hf O O O Hf Hf O Hf O O O O O O Hf Hf Hf O Hf Hf O O O O O O O O O Hf Hf Hf O O O O Hf Hf O O O Hf O O Hf O Hf Hf O Hf O O O O Hf O O O O Zr Zr Bi O Bi Bi O O O Zr O O O O Bi O O Zr O O O O", "tags": "0001110010001000011100110010001011000011000011100001111111001111101111101221112211222212211111211122221112111111111222212222221111212121221222221111111111111111111111", "positions_angstrom": [[5.39, 8.342, 6.096], [2.246, 3.444, 6.18], [2.34, 6.485, 8.164], [3.684, 8.666, 11.257], [9.136, 5.177, 10.948], [8.247, 5.897, 13.621], [1.194, 2.421, 5.462], [0.856, 8.887, 6.678], [7.84, 4.361, 10.397], [4.861, 2.137, 6.794], [2.404, 6.354, 6.535], [0.125, 1.775, 7.787], [9.617, 9.662, 10.723], [1.341, 10.381, 6.241], [5.27, 7.155, 8.411], [6.27, 3.005, 6.806], [5.158, 4.375, 8.654], [3.411, 3.762, 10.375], [2.567, 0.559, 12.493], [7.172, 3.501, 16.497], [3.773, 2.955, 5.887], [7.704, 4.504, 8.69], [5.837, 6.65, 13.349], [6.292, 4.105, 13.994], [3.962, 6.274, 6.166], [1.108, 8.76, 8.276], [2.558, 8.039, 10.306], [6.443, 4.4, 7.659], [5.823, 9.786, 6.709], [7.312, 9.922, 6.12], [7.271, 0.312, 10.427], [1.628, 7.661, 5.94], [7.318, 3.134, 14.897], [6.858, 1.691, 11.141], [0.986, 2.712, 8.767], [5.941, 8.342, 9.267], [6.418, 5.698, 6.667], [5.719, 9.681, 8.338], [3.422, 10.272, 11.356], [1.025, 0.098, 12.354], [4.353, 1.982, 8.345], [0.433, 1.247, 6.284], [5.031, 0.62, 6.236], [8.786, 10.09, 6.673], [9.927, 10.199, 12.238], [5.156, 8.439, 10.659], [3.625, 7.989, 12.732], [1.553, 7.498, 9.177], [9.752, 8.802, 6.41], [9.444, 0.815, 5.821], [1.853, 4.984, 5.844], [2.177, 3.132, 11.184], [0.162, 5.074, 10.495], [6.83, 5.409, 13.031], [3.265, 0.174, 13.89], [2.68, 2.21, 12.414], [4.272, 6.874, 13.747], [5.646, 2.446, 10.402], [0.121, 3.906, 9.414], [8.699, 10.322, 8.289], [7.539, 8.338, 9.588], [6.723, 5.014, 11.433], [8.921, 0.852, 12.734], [0.507, 6.558, 9.973], [1.558, 2.035, 10.121], [2.088, 3.343, 7.778], [1.186, 4.382, 11.603], [8.314, 9.784, 9.761], [4.583, 3.123, 9.466], [8.031, 2.81, 10.87], [6.084, 1.372, 12.526], [5.295, 6.881, 6.809], [3.67, 8.102, 18.726], [7.791, -0.183, 24.363], [7.463, 8.567, 22.549], [7.205, 6.64, 19.036], [10.006, 8.334, 20.302], [6.163, 6.56, 17.209], [10.232, -0.178, 24.312], [4.934, 8.574, 22.353], [5.579, 3.34, 20.762], [4.0, 6.683, 17.193], [1.101, 3.317, 22.838], [2.54, 3.316, 24.364], [4.981, 6.822, 24.311], [8.937, 5.068, 23.938], [6.057, 7.002, 20.691], [7.791, 3.317, 24.367], [2.214, 1.567, 22.55], [10.096, 1.228, 19.937], [8.502, -0.001, 14.6], [3.681, -0.086, 19.894], [7.505, -0.016, 18.328], [7.14, 1.526, 14.91], [2.541, -0.184, 24.364], [2.073, 6.354, 16.975], [10.356, 5.056, 18.363], [0.849, -0.401, 20.692], [7.463, 1.569, 22.551], [3.686, 5.067, 23.939], [3.686, 8.566, 23.938], [6.351, 3.319, 22.839], [9.099, 5.506, 16.244], [10.536, 5.004, 20.31], [2.099, 9.734, 18.725], [2.213, 8.567, 22.55], [6.063, 1.542, 18.434], [6.441, 8.739, 18.763], [0.632, 8.331, 18.642], [9.568, 3.234, 20.008], [10.179, 3.04, 16.485], [6.176, -0.108, 20.712], [8.888, -0.49, 19.809], [10.298, 7.756, 15.629], [4.974, 1.456, 20.148], [1.1, -0.182, 22.839], [8.937, 1.568, 23.94], [10.232, 3.323, 24.308], [10.186, 1.574, 22.354], [0.988, 6.8, 20.772], [7.792, 6.817, 24.364], [1.101, 6.818, 22.836], [8.936, 8.567, 23.939], [2.541, 6.816, 24.362], [10.185, 8.577, 22.352], [10.184, 5.076, 22.353], [5.025, 8.716, 20.145], [2.2, 9.739, 16.789], [8.918, 6.613, 20.288], [3.781, 4.374, 20.47], [2.213, 5.066, 22.55], [8.923, 3.61, 17.858], [6.35, 6.818, 22.838], [1.702, 3.822, 20.624], [6.35, -0.183, 22.838], [8.664, 7.485, 17.901], [7.464, 5.067, 22.552], [10.232, 6.822, 24.309], [8.078, -0.592, 16.581], [3.686, 1.566, 23.94], [4.936, 1.573, 22.356], [4.981, 3.322, 24.311], [4.982, -0.181, 24.31], [4.934, 5.076, 22.354], [5.544, 3.714, 17.91], [0.176, 6.788, 17.303], [10.029, 4.856, 14.428], [4.645, 2.124, 15.241], [1.32, 1.787, 16.339], [1.268, 9.116, 14.879], [1.036, 1.039, 18.61], [8.766, 3.274, 14.226], [4.344, 4.622, 16.527], [5.365, 0.569, 14.133], [3.872, 2.882, 19.075], [0.058, 0.356, 15.289], [1.866, 3.425, 14.925], [4.145, 7.394, 15.285], [7.779, 7.358, 15.867], [3.565, 5.439, 13.564], [4.439, 5.409, 18.988], [3.725, 3.817, 14.757], [6.696, 9.609, 14.286], [9.687, 9.117, 13.438], [8.779, 1.598, 18.366], [7.22, 4.598, 18.766]]}, "run_times": ["melt and quench of 2 cells with the learned potential PET-MAD, 64 runs (166 atoms): 2,964 to 5,564 s each on 4 vCPUs (AMD EPYC).", "r²SCAN relaxation, 128 runs (166 atoms): 110 to 725 s each on 16 vCPUs (AMD EPYC, Intel Xeon).", "HSE06 single point, 4 runs (166 atoms): 494 to 808 s each on 16 vCPUs (AMD EPYC, Intel Xeon)."]}